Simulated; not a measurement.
{"title": "GeH₃SiH₃(g) + H* → SiH₃* + GeH₄(g), at a surface Si atom on H-covered Si(111)", "sort": "exchange with a surface group", "process": "epitaxy on Si from the vapour, or its doping, pretreatment or contamination", "equation": "GeH₃SiH₃(g) + H* → SiH₃* + GeH₄(g)", "surface": "H-covered Si(111): unreconstructed. Each dangling bond bears H. The site is a surface Si atom. In the equation, * marks a group on the surface.", "molecules": ["germylsilane"], "series": [{"series": "exchange with a surface group, as the reaction changes (crystal: Si; face: (111); cover of the other sites: H; at a surface Si atom)", "what_changes": "the reaction", "here": "GeH₃SiH₃(g) + H* → SiH₃* + GeH₄(g)"}, {"series": "exchange with a surface group, as the face changes (reaction: GeH₃SiH₃(g) + H* → SiH₃* + GeH₄(g); crystal: Si; cover of the other sites: H; at a surface Si atom)", "what_changes": "the face", "here": "(111)"}, {"series": "exchange with a surface group, as the crystal changes (reaction: GeH₃SiH₃(g) + H* → SiH₃* + GeH₄(g); face: (111); cover of the other sites: H)", "what_changes": "the crystal", "here": "Si, at a surface Si atom"}], "method": {"slab": "The slab has 8 atomic layers, and was built at the bulk's r²SCAN+rVV10 lattice constants. Its lowest two layers are held, as is the underside's ending of H. The top's reconstruction and cover were chosen, and weren't tested against others. For this record DFT relaxed all but the 27 held atoms of the slab's 90 (Si₇₂H₁₈), in a periodic cell of 11.53 by 11.53 Å at 120° (1.15 nm²) that is 32.5 Å high. Any DFT that went into making the slab beforehand, as for its lattice constants, was done in our DFT code, another plane-wave PAW code.", "dft": "Plane-wave PAW DFT in VASP 6.6.1, with a cutoff of 500 eV, a 2×2 mesh of k-points shifted from Γ by 0.5 and 0.5 of a step, Gaussian smearing of 0.02 eV and a dipole correction. Each gas is one molecule in a box, at the same cutoff. The PAW datasets are VASP's Ge_d, H_GW and Si, whose projectors are applied in real space on slabs. Structures were converged on r²SCAN+rVV10's own forces, to 0.03 eV/Å unless a doubt says otherwise, by our optimiser, in which a learned potential only chooses the next point. Each energy is then a single point from a fresh start, with its total moment held at a whole number. Where a closed shell on a slab had orbitals that polarise easily, or a narrow gap, a start with opposed moments was tried too, and a triplet if that won, if the gap was narrow or, in r²SCAN+rVV10, if one atom had filled and empty levels close together. A molecule with a small gap was tried at other total moments. Other methods began from r²SCAN+rVV10's moments, and on a slab kept an open shell's total. The lowest state is given, and that search can miss a lower one. The values in HSE06-D3(BJ), rev-vdW-DF2 and RPBE are such single points on r²SCAN+rVV10's structures, and not those methods' own minima or saddles. RPBE has no dispersion term, so can put a state that dispersion binds, as it does a large adsorbed molecule, far too high. Short launches in RPBE start each run, seed its spins, and print the charges of r²SCAN+rVV10's orbitals, which they then hold still. Their energies and forces, of which VASP can warn, aren't used.", "search": "Paths were searched with the potential PET-MAD (PET-MAD-S 1.6, learned from r²SCAN without spin), with D3(BJ) added. From 2 choices of reacting atoms it relaxed 112 poses with the bonds half made, tried to climb from 16 of them to saddles, and drove the bonds from 10 other starts, and found 12 paths, repeats included. The choices were of these sorts: the two bonds swap partners; the molecule's Si atom gives one of its own H atoms to the leaving group, and takes the surface's. 3 of the lowest paths were then tried in DFT. The record gives one that runs downhill from the gas if there is one, and otherwise the lowest, preferring those without side reactions. Each saddle has a negative curvature in DFT, and was followed down on both sides. A lower path, or another reaction altogether, may exist. Any barrier between the gas and the path's start wasn't searched for in DFT.", "clusters": "A value “on a cluster” is the slab's in HSE06-D3(BJ), plus the named method's less HSE06-D3(BJ)'s on H16GeSi5, which is cut from each structure around the reacting atoms, with H on its 9 cut bonds. A gas is its own cluster. Those runs are PySCF's, all-electron and scalar-relativistic (X2C), with density fitting and no counterpoise correction. The functionals are in x2c-TZVPPall with added diffuse functions, and the VV10 and rVV10 terms are evaluated on densities that were converged without them. CCSD(T) is on restricted Hartree–Fock orbitals in x2c-TZVPPall, with a frozen core, and without the empty natural orbitals that MP2 and HSE06 hardly fill. MP2 adds those orbitals and the step to x2c-QZVPPall with diffuse functions, without extrapolating. Whatever the cluster leaves out, such as most of a molecule's binding by dispersion, stays the hybrid's. As a test of the cut, the change from r²SCAN+rVV10 to HSE06-D3(BJ) in the barrier differs by 0.01 eV between cluster and slab, or 0% of that value. In six other cases, ωB97M-V's values on a cluster lay a mean 0.07 eV (6%) from its values on the whole slab in our DFT code, mostly binding more, and 0.19 eV (25%) for one adsorption.", "zero_point_terms": "They are harmonic, from the vibrations of 13 atoms at and around the reacting bonds, with all the others held. Each is for r²SCAN+rVV10's own states, and needn't suit a method whose value is between others. DFT's are from central differences of 0.03 Å, which soften the turning of an X–H, so that a free H₂'s or HF's reads up to about 200i cm⁻¹. "}, "known_errors": ["This sort of step hasn't been checked against measurements. Where 17 of our saddles' energies from the gas were set against experiments, mostly for small molecules on silicon and metals, r²SCAN+rVV10 was off by 0.38 eV on average (70% of their mean size), and too low in 16. On the same structures the error was 0.30 eV (55%) in rev-vdW-DF2, 0.28 eV (51%) in RPBE. These checks, and any counts of repeated searches, are from calculations in our DFT code, another code. On our DFT code's structures for 81 cases, VASP's barriers and energies differed from that code's by a mean 0.016 eV in r²SCAN+rVV10 (1.4% of their mean size), by 0.009 eV or less in HSE06-D3(BJ) and RPBE (under 1%), and by 0.031 eV in rev-vdW-DF2 (3%). In the 38 quickest of 64 cases that were repeated whole, r²SCAN+rVV10's values differed by a median 0.013 eV (1%). But three of those searches ended with another path or site, and had values up to fourfold, or 1.5 eV, apart.", "In 94 random steps of this kind, a second search with two to four times the tries found a path more than 0.1 eV lower, or one with no barrier, in 6, where barriers averaged 1.0 eV. Six slower ones hadn't ended, and neither search can find a mechanism that wasn't among its routes.", "In our DFT code, a finer k-mesh moved barriers and reaction energies by under 0.01 eV on average (under 1%), and by 0.17 eV at most.", "Energies are electronic ones, extrapolated to no smearing, with no zero-point, thermal or entropy terms and no spin–orbit coupling. They hold for this slab and coverage, and the slab's size wasn't varied for this case."], "reacting_bonds": {"site_and_mechanism": "the molecule's Si atom gives one of its own H atoms to the leaving group, and takes the surface's", "bonds_to_form": ["Si92–Si5", "Si92–H89", "H93–Ge91"], "bonds_to_break": ["Si92–Ge91", "Si92–H93", "Si5–H89"]}, "outcome": "One saddle was found on the path.", "values": [{"quantity": "barrier", "definition": "The energy of the saddle less that of the path's start.", "eV": {"r²SCAN+rVV10": 1.89, "CCSD(T) on a cluster": 2.03, "HSE06-D3(BJ)": 1.86, "rev-vdW-DF2": 1.74, "RPBE": 1.92, "ωB97M-V on a cluster": 1.93}, "agreement": "The slab's 3 methods with dispersion span 0.15 eV, or 8% of r²SCAN+rVV10's value.", "zero_point_term_to_add_eV": {"r²SCAN+rVV10": -0.05}}, {"quantity": "saddle's energy from the gas", "definition": "The energy of the saddle less that of the reactants apart. It's negative where the saddle lies below the gas's level.", "eV": {"r²SCAN+rVV10": 1.69, "CCSD(T) on a cluster": 1.73, "HSE06-D3(BJ)": 1.52, "rev-vdW-DF2": 1.5, "RPBE": 2.04, "ωB97M-V on a cluster": 1.63}, "agreement": "The slab's 3 methods with dispersion agree on the sign, and span 0.19 eV, or 11% of r²SCAN+rVV10's value. RPBE, without dispersion, has the same sign as r²SCAN+rVV10.", "zero_point_term_to_add_eV": {"r²SCAN+rVV10": -0.04}}, {"quantity": "reverse barrier", "definition": "The energy of the saddle less that of the path's end.", "eV": {"r²SCAN+rVV10": 2.0, "CCSD(T) on a cluster": 2.2, "HSE06-D3(BJ)": 2.05, "rev-vdW-DF2": 1.89, "RPBE": 1.88, "ωB97M-V on a cluster": 2.07}, "agreement": "The slab's 3 methods with dispersion span 0.16 eV, or 8% of r²SCAN+rVV10's value.", "zero_point_term_to_add_eV": {"r²SCAN+rVV10": -0.04}}, {"quantity": "largest rise", "definition": "Each method's own largest rise from one state to a later one, between the reactants and the products, among the states that it calculated. In r²SCAN+rVV10 it's from the path's start to the saddle.", "eV": {"r²SCAN+rVV10": 1.89, "CCSD(T) on a cluster": 2.03, "HSE06-D3(BJ)": 1.86, "rev-vdW-DF2": 1.74, "RPBE": 2.04, "ωB97M-V on a cluster": 1.93}, "agreement": "The slab's 3 methods with dispersion span 0.15 eV, or 8% of r²SCAN+rVV10's value.", "zero_point_term_to_add_eV": {"r²SCAN+rVV10": -0.05}}, {"quantity": "adsorption energy", "definition": "The energy of the path's start less that of the reactants apart. It's negative where the gas binds, before it reacts. Only places near the reacting sites were searched.", "eV": {"r²SCAN+rVV10": -0.2, "CCSD(T) on a cluster": -0.3, "HSE06-D3(BJ)": -0.34, "rev-vdW-DF2": -0.24, "RPBE": 0.13, "ωB97M-V on a cluster": -0.3}, "agreement": "The slab's 3 methods with dispersion agree on the sign, and span 0.14 eV, or 70% of r²SCAN+rVV10's value. RPBE, without dispersion, has the opposite sign to r²SCAN+rVV10.", "zero_point_term_to_add_eV": {"r²SCAN+rVV10": 0.01}}, {"quantity": "reaction energy", "definition": "The energy of the products apart less that of the reactants apart. It's negative where the step releases energy. The surface after was relaxed from this path's end, and may not be in its lowest form.", "eV": {"r²SCAN+rVV10": -0.16, "CCSD(T) on a cluster": -0.26, "HSE06-D3(BJ)": -0.29, "rev-vdW-DF2": -0.22, "RPBE": 0.05, "ωB97M-V on a cluster": -0.22}, "agreement": "The slab's 3 methods with dispersion agree on the sign, and span 0.13 eV, or 81% of r²SCAN+rVV10's value. RPBE, without dispersion, has the opposite sign to r²SCAN+rVV10.", "zero_point_term_to_add_eV": {"r²SCAN+rVV10": -0.02}}, {"quantity": "reaction energy before anything leaves", "definition": "The energy of the path's end less that of the reactants apart.", "eV": {"r²SCAN+rVV10": -0.31, "CCSD(T) on a cluster": -0.48, "HSE06-D3(BJ)": -0.53, "rev-vdW-DF2": -0.39, "RPBE": 0.16, "ωB97M-V on a cluster": -0.45}, "agreement": "The slab's 3 methods with dispersion agree on the sign, and span 0.22 eV, or 71% of r²SCAN+rVV10's value. RPBE, without dispersion, has the opposite sign to r²SCAN+rVV10.", "zero_point_term_to_add_eV": {"r²SCAN+rVV10": 0.0}}, {"quantity": "desorption energy of what leaves", "definition": "The energy of the products apart less that of the path's end. It includes the surface's relaxation afterwards, and no barrier to it was searched for.", "eV": {"r²SCAN+rVV10": 0.15, "CCSD(T) on a cluster": 0.22, "HSE06-D3(BJ)": 0.25, "rev-vdW-DF2": 0.17, "RPBE": -0.11, "ωB97M-V on a cluster": 0.23}, "agreement": "The slab's 3 methods with dispersion agree on the sign, and span 0.10 eV, or 67% of r²SCAN+rVV10's value. RPBE, without dispersion, has the opposite sign to r²SCAN+rVV10.", "zero_point_term_to_add_eV": {"r²SCAN+rVV10": -0.02}}], "rate_constants": {"about": "log₁₀ of rates in s⁻¹ over one saddle at one site, by harmonic transition-state theory. Each takes its method's energies, and r²SCAN+rVV10's quantum vibrations of the atoms that the zero-point terms cover, with those under 50 cm⁻¹ raised to that. The spread is that of the methods with dispersion. It isn't the whole error, since tunnelling, other paths, anharmonic motion and the other atoms' entropy are left out. None is given where a barrier is too low for the theory, or from a molecule that the method binds by under 3kT. They haven't been checked against measurements, and aren't rates of growth or etching.", "tables": [{"of": "From the gas over the saddle. It's for a free site and an ideal gas at 1 Torr, and holds while adsorbed molecules mostly desorb again. None is given where they would mostly fill the site.", "rates": [{"celsius": 400, "log10_per_second": {"r²SCAN+rVV10": -10.6, "CCSD(T) on a cluster": -10.9, "HSE06-D3(BJ)": -9.3, "rev-vdW-DF2": -9.2, "RPBE": -13.2, "ωB97M-V on a cluster": -10.1}, "spread_in_decades": 1.7}, {"celsius": 600, "log10_per_second": {"r²SCAN+rVV10": -7.6, "CCSD(T) on a cluster": -7.8, "HSE06-D3(BJ)": -6.6, "rev-vdW-DF2": -6.5, "RPBE": -9.6, "ωB97M-V on a cluster": -7.2}, "spread_in_decades": 1.3}, {"celsius": 800, "log10_per_second": {"r²SCAN+rVV10": -5.6, "CCSD(T) on a cluster": -5.8, "HSE06-D3(BJ)": -4.8, "rev-vdW-DF2": -4.7, "RPBE": -7.3, "ωB97M-V on a cluster": -5.3}, "spread_in_decades": 1.1}, {"celsius": 1000, "log10_per_second": {"r²SCAN+rVV10": -4.2, "CCSD(T) on a cluster": -4.4, "HSE06-D3(BJ)": -3.6, "rev-vdW-DF2": -3.5, "RPBE": -5.6, "ωB97M-V on a cluster": -4.0}, "spread_in_decades": 0.9}]}, {"of": "From the path's start over the saddle. The molecule can desorb instead, so this doesn't rank gases by how readily they react.", "rates": [{"celsius": 400, "log10_per_second": {"r²SCAN+rVV10": -1.6, "CCSD(T) on a cluster": -2.6, "HSE06-D3(BJ)": -1.3, "rev-vdW-DF2": -0.4, "RPBE": null, "ωB97M-V on a cluster": -1.9}, "spread_in_decades": 2.2}, {"celsius": 600, "log10_per_second": {"r²SCAN+rVV10": null, "CCSD(T) on a cluster": 0.8, "HSE06-D3(BJ)": 1.8, "rev-vdW-DF2": 2.5, "RPBE": null, "ωB97M-V on a cluster": 1.4}}, {"celsius": 800, "log10_per_second": {"r²SCAN+rVV10": null, "CCSD(T) on a cluster": 2.9, "HSE06-D3(BJ)": 3.8, "rev-vdW-DF2": null, "RPBE": null, "ωB97M-V on a cluster": 3.4}}]}, {"of": "Backwards from the path's end over the saddle. The molecule can desorb instead, so this doesn't rank gases by how readily they react.", "rates": [{"celsius": 400, "log10_per_second": {"r²SCAN+rVV10": null, "CCSD(T) on a cluster": -4.9, "HSE06-D3(BJ)": -3.8, "rev-vdW-DF2": null, "RPBE": null, "ωB97M-V on a cluster": -3.9}}]}]}, "notes": ["HSE06-D3(BJ)'s exact exchange is on VASP's coarser grid (PRECFOCK = Fast). "], "states": {"about": "All of these are r²SCAN+rVV10's, unless a key names another method. An atom's number is its place in the cell, and a bonded neighbour is any atom within about 1.3 times the sum of the covalent radii, which at a saddle can be a mere contact. Energies count from the surface before the step, with any arriving gas far away. An imaginary wavenumber is from DFT's curvature along a direction that the optimiser's model gave, so its size is roughly a lower limit. Stiff vibrations are the harmonic ones above 1300 cm⁻¹, of the atoms around the reacting bonds alone. A slab's gap and edges are those of the whole thin slab at its k-points, surface states and underside included, so they aren't the material's own. Those points omit Γ, so they can overstate even the slab's gap, and serve only to compare states. Where a molecule has no bound empty level, its LUMO is a state of its box. The dipole is the whole cell's, and is positive where its positive end is on top. Bader's charges are left out where their basins were doubtful, and on a slab with covalent bonds between like atoms, where their signs can mislead. Hirshfeld's are on another scale, and are usually several times smaller. ", "in_order": [{"state": "the surface before the step", "is": "a minimum", "lengths_Å": {"Si5–H89": 1.5}, "stiff_vibrations_per_cm": [2144], "bonded_neighbours_Å": {"Si5": "H89 1.50, Si18 2.35, Si17 2.35, Si14 2.35", "H89": "Si5 1.50"}, "hirshfeld_charges_e": {"Si5": 0.06, "H89": -0.07}, "gap_eV": {"r²SCAN+rVV10": 1.26, "HSE06-D3(BJ)": 1.68}, "band_edges_from_the_vacuum_eV": {"r²SCAN+rVV10": {"highest_filled": -5.0, "lowest_empty": -3.74}, "HSE06-D3(BJ)": {"highest_filled": -5.24, "lowest_empty": -3.56}}, "dipole_e_Å": 0.0}, {"state": "the arriving gas", "is": "a molecule of GeSiH₆", "lengths_Å": {"H93–Ge91": 3.19, "Si92–Ge91": 2.36, "Si92–H93": 1.48}, "stiff_vibrations_per_cm": [2130, 2144, 2145, 2215, 2228, 2229], "bonded_neighbours_Å": {"Ge91": "H97 1.53, H96 1.53, H98 1.53, Si92 2.36", "Si92": "H94 1.48, H95 1.48, H93 1.48, Ge91 2.36", "H93": "Si92 1.48"}, "hirshfeld_charges_e": {"Ge91": 0.18, "Si92": 0.23, "H93": -0.07}, "homo_lumo_gap_eV": {"r²SCAN+rVV10": 7.08, "HSE06-D3(BJ)": 7.29}}, {"state": "the path's start", "is": "a minimum", "energy_eV": -0.2, "lengths_Å": {"Si92–Si5": 4.61, "Si92–H89": 3.34, "H93–Ge91": 3.2, "Si92–Ge91": 2.37, "Si92–H93": 1.48, "Si5–H89": 1.49}, "stiff_vibrations_per_cm": [2125, 2140, 2141, 2156, 2210, 2224, 2225], "bonded_neighbours_Å": {"Si5": "H89 1.49, Si18 2.34, Si17 2.35, Si14 2.35", "H89": "Si5 1.49", "Ge91": "H97 1.53, H96 1.53, H98 1.53, Si92 2.37", "Si92": "H95 1.48, H93 1.48, H94 1.48, Ge91 2.37", "H93": "Si92 1.48"}, "hirshfeld_charges_e": {"Si5": 0.06, "H89": -0.07, "Ge91": 0.17, "Si92": 0.22, "H93": -0.07}, "gap_eV": {"r²SCAN+rVV10": 1.26, "HSE06-D3(BJ)": 1.68}, "dipole_e_Å": 0.0}, {"state": "the saddle", "is": "a saddle", "energy_eV": 1.69, "lengths_Å": {"Si92–Si5": 3.54, "Si92–H89": 2.19, "H93–Ge91": 1.71, "Si92–Ge91": 2.82, "Si92–H93": 1.65, "Si5–H89": 1.52}, "angles_deg": {"Ge91–Si92–Si5": 124, "H93–Si92–Si5": 157, "H89–Si5–Si92": 21, "Ge91–Si92–H89": 138, "H93–Si92–H89": 172, "Si5–H89–Si92": 145, "Si92–Ge91–H93": 32, "Si92–H93–Ge91": 114}, "stiff_vibrations_per_cm": [1588, 1931, 2079, 2091, 2136, 2163, 2179], "bonded_neighbours_Å": {"Si5": "H89 1.52, Si17 2.34, Si18 2.35, Si14 2.35", "H89": "Si5 1.52", "Ge91": "H97 1.52, H96 1.52, H98 1.53, H93 1.71, Si92 2.82", "Si92": "H94 1.51, H95 1.51, H93 1.65, Ge91 2.82", "H93": "Si92 1.65, Ge91 1.71"}, "hirshfeld_charges_e": {"Si5": 0.07, "H89": -0.07, "Ge91": 0.3, "Si92": 0.06, "H93": -0.05}, "gap_eV": {"r²SCAN+rVV10": 1.26, "HSE06-D3(BJ)": 1.68}, "dipole_e_Å": 0.03}, {"state": "the path's end", "is": "a minimum", "energy_eV": -0.31, "lengths_Å": {"Si92–Si5": 2.34, "Si92–H89": 1.49, "H93–Ge91": 1.52, "Si92–Ge91": 5.13, "Si92–H93": 4.34, "Si5–H89": 3.17}, "stiff_vibrations_per_cm": [2146, 2163, 2165, 2166, 2189, 2205, 2208], "bonded_neighbours_Å": {"Si5": "Si92 2.34, Si14 2.35, Si18 2.35, Si17 2.35", "H89": "Si92 1.49", "Ge91": "H96 1.52, H93 1.52, H97 1.52, H98 1.52", "Si92": "H89 1.49, H95 1.49, H94 1.49, Si5 2.34", "H93": "Ge91 1.52"}, "hirshfeld_charges_e": {"Si5": 0.0, "H89": -0.07, "Ge91": 0.24, "Si92": 0.2, "H93": -0.06}, "gap_eV": {"r²SCAN+rVV10": 1.26, "HSE06-D3(BJ)": 1.68}, "dipole_e_Å": 0.0}, {"state": "the surface after the step", "is": "a minimum", "lengths_Å": {"Si92–Si5": 2.34, "Si92–H89": 1.49, "Si5–H89": 3.17}, "stiff_vibrations_per_cm": [2196, 2211, 2212], "bonded_neighbours_Å": {"Si5": "Si92 2.34, Si14 2.35, Si18 2.35, Si17 2.35", "H89": "Si92 1.49", "Si92": "H94 1.49, H89 1.49, H95 1.49, Si5 2.34"}, "hirshfeld_charges_e": {"Si5": 0.0, "H89": -0.07, "Si92": 0.2}, "gap_eV": {"r²SCAN+rVV10": 1.26, "HSE06-D3(BJ)": 1.68}, "band_edges_from_the_vacuum_eV": {"r²SCAN+rVV10": {"highest_filled": -5.0, "lowest_empty": -3.74}, "HSE06-D3(BJ)": {"highest_filled": -5.23, "lowest_empty": -3.55}}, "dipole_e_Å": 0.0}, {"state": "the leaving gas", "is": "a molecule of GeH₄", "lengths_Å": {"H93–Ge91": 1.52}, "stiff_vibrations_per_cm": [2157, 2172, 2174, 2175], "bonded_neighbours_Å": {"Ge91": "H98 1.52, H97 1.52, H93 1.52, H96 1.52", "H93": "Ge91 1.52"}, "hirshfeld_charges_e": {"Ge91": 0.25, "H93": -0.06}, "homo_lumo_gap_eV": {"r²SCAN+rVV10": 8.41, "HSE06-D3(BJ)": 8.64}}]}, "structures": {"about": "Positions in Å of the reacting groups and the atoms that hold them, with the vacuum along +z. The slab is periodic in its plane, so two bonded atoms may be printed a cell apart. The minima and saddles are r²SCAN+rVV10's.", "the path's start": "Si5 1.92 5.55 17.65; Si14 1.92 3.33 16.91; Si17 0.00 6.66 16.89; Si18 3.84 6.66 16.89; H89 1.92 5.57 19.15; Ge91 4.97 2.68 21.91; Si92 2.92 3.85 21.82; H93 2.19 3.70 23.11; H94 3.18 5.29 21.59; H95 2.07 3.33 20.73; H96 4.76 1.17 21.77; H97 5.91 3.13 20.79; H98 5.68 2.93 23.25", "the saddle": "Si5 1.90 5.56 17.63; Si14 1.93 3.32 16.92; Si17 -0.01 6.66 16.86; Si18 3.85 6.66 16.92; H89 1.76 5.65 19.14; Ge91 4.79 3.51 21.99; Si92 2.65 5.07 21.06; H93 3.48 4.53 22.37; H94 3.87 5.71 20.44; H95 2.75 3.74 20.36; H96 4.22 2.13 22.28; H97 5.59 3.54 20.70; H98 5.67 3.98 23.15", "the path's end": "Si5 1.93 5.55 17.66; Si14 1.92 3.33 16.88; Si17 0.01 6.65 16.89; Si18 3.84 6.66 16.89; H89 1.95 6.92 20.52; Ge91 5.46 2.17 21.62; Si92 1.93 5.53 20.00; H93 3.98 2.25 21.97; H94 3.13 4.81 20.51; H95 0.71 4.84 20.51; H96 5.73 0.90 20.82; H97 5.84 3.38 20.77; H98 6.30 2.16 22.89"}, "run_times": ["relaxations with the learned potential PET-MAD and D3(BJ) (90 atoms): 23 s on 8 vCPUs (AMD EPYC).", "search for the step's paths with the learned potential PET-MAD and D3(BJ) (98 atoms): 3,228 s on 16 vCPUs (AMD EPYC).", "single points of a molecule or a capped cluster in HSE06-D3(BJ), ωB97M-V, r²SCAN+rVV10, in a triple-zeta basis, in PySCF, 7 runs (5 to 22 atoms): 17 to 163 s each on 8 vCPUs (AMD EPYC).", "CCSD(T) of a molecule or a capped cluster in a triple-zeta basis, with MP2 in a quadruple-zeta one, in PySCF, 4 runs (5 to 17 atoms): 14 to 148 s each on 8 vCPUs (AMD EPYC).", "CCSD(T) of a molecule or a capped cluster in a triple-zeta basis, with MP2 in a quadruple-zeta one, in PySCF, 3 runs (22 atoms): 389 to 410 s each on 16 vCPUs (AMD EPYC, Intel Xeon)."]}